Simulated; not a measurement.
{"series": "added X (6.5 per nm², or 1 for each (1×1) cell of the unreconstructed face), on bare Si₀.₅Ge₀.₅(100), with buckled dimers (p(2×2))", "what_changes": "the halogen X", "about": "These values are gathered from the members' own records, and the series may have further members that aren't given here. A pair of members is compared in the methods that have both. The methods disagree on it if two put it in opposite orders, each by more than any stated margin, and it's otherwise too close to tell if one is within that margin. Signs are counted likewise. A percentage is null where the mean size is within the margin. Agreement between methods doesn't show that they're right.", "quantities": [{"quantity": "the mean energy of 1/2 X₂(g) → X(surface), in eV", "methods_and_checks": ["r²SCAN+rVV10, on the lowest structures that a search on learned potentials and DFT's relaxations found. A mean or a change counts from the starting surface. RPBE, rev-vdW-DF2 and HSE06 are single points on the r²SCAN+rVV10 structures and lattice, and of those only rev-vdW-DF2 has dispersion. The cell keeps the untreated lattice, so a modified layer can be strained. Energies have no zero-point, thermal or spin–orbit terms, and none is a barrier. Against measurements, r²SCAN+rVV10 overbound atoms on metals by a mean 12% of their bonds (28% for halogens), where RPBE erred by 5%, and its shifts of levels were off by 38%. Both missed our marks. No binding energy was checked on a semiconductor."], "members": [{"member": "F", "note": "Back bonds broken in the cell: 12. Added atoms that lie beneath a neighbour: 0. Atoms other than H, N, O, S and halogens that lie over 1.2 Å from the starting places that they best match: 2 Ge (up to 5.1 Å) and 3 Si (up to 5.0 Å; 1 lifted by over 1.5 Å, and at most 2.6). New bonds among the surface's own atoms: 4 Ge–Ge, 3 Si–Si and 3 Ge–Si.", "r²SCAN+rVV10": -4.58, "RPBE": -4.11, "rev-vdW-DF2": -4.32, "HSE06": -4.46}, {"member": "Cl", "note": "The added atoms lie on the surface, and break none of its back bonds.", "r²SCAN+rVV10": -2.53, "RPBE": -2.01, "rev-vdW-DF2": -2.25, "HSE06": -2.34}, {"member": "Br", "note": "The added atoms lie on the surface, and break none of its back bonds.", "r²SCAN+rVV10": -2.2, "RPBE": -1.63, "rev-vdW-DF2": -1.94, "HSE06": -1.99}], "agreement": {"margin": 0.03, "all methods": {"on_each_member's_sign": {"agree": 3, "disagree": 0}, "on_each_pair's_order": {"agree": 3, "disagree": 0}}, "RPBE against r²SCAN+rVV10": {"on_each_member's_sign": {"agree": 3, "disagree": 0}, "on_each_pair's_order": {"agree": 3, "disagree": 0}, "mean_difference": 0.52, "mean_absolute_difference_as_percent_of_the_mean_size": 16.8, "mean_absolute_difference_in_changes_between_members_as_percent_of_their_mean_size": 4.2}, "rev-vdW-DF2 against r²SCAN+rVV10": {"on_each_member's_sign": {"agree": 3, "disagree": 0}, "on_each_pair's_order": {"agree": 3, "disagree": 0}, "mean_difference": 0.267, "mean_absolute_difference_as_percent_of_the_mean_size": 8.6, "mean_absolute_difference_in_changes_between_members_as_percent_of_their_mean_size": 0.8}, "HSE06 against r²SCAN+rVV10": {"on_each_member's_sign": {"agree": 3, "disagree": 0}, "on_each_pair's_order": {"agree": 3, "disagree": 0}, "mean_difference": 0.173, "mean_absolute_difference_as_percent_of_the_mean_size": 5.6, "mean_absolute_difference_in_changes_between_members_as_percent_of_their_mean_size": 3.8}}}, {"quantity": "the rise of the vacuum level over the slab's inside, in eV", "methods_and_checks": [{"for": ["F"], "about": "r²SCAN+rVV10, on the lowest structures that a search on learned potentials and DFT's relaxations found. A mean or a change counts from the starting surface. RPBE, rev-vdW-DF2 and HSE06 are single points on the r²SCAN+rVV10 structures and lattice, and of those only rev-vdW-DF2 has dispersion. The cell keeps the untreated lattice, so a modified layer can be strained. Energies have no zero-point, thermal or spin–orbit terms, and none is a barrier. Against measurements, r²SCAN+rVV10 overbound atoms on metals by a mean 12% of their bonds (28% for halogens), where RPBE erred by 5%, and its shifts of levels were off by 38%. Both missed our marks. No binding energy was checked on a semiconductor. A rebuilt layer's shift of levels depends on the structure that its search ended in, which all the methods share. In 76 such layers a second search moved it by a mean 22% (0.24 eV) in r²SCAN+rVV10, and by up to 2 eV, with a change of sign. It moved 78 plain overlayers' shifts by a mean 4%, and seven of those by 0.05 to 0.5 eV."}, {"for": ["Cl", "Br"], "about": "r²SCAN+rVV10, on the lowest structures that a search on learned potentials and DFT's relaxations found. A mean or a change counts from the starting surface. RPBE, rev-vdW-DF2 and HSE06 are single points on the r²SCAN+rVV10 structures and lattice, and of those only rev-vdW-DF2 has dispersion. The cell keeps the untreated lattice, so a modified layer can be strained. Energies have no zero-point, thermal or spin–orbit terms, and none is a barrier. Against measurements, r²SCAN+rVV10 overbound atoms on metals by a mean 12% of their bonds (28% for halogens), where RPBE erred by 5%, and its shifts of levels were off by 38%. Both missed our marks. No binding energy was checked on a semiconductor."}], "members": [{"member": "F", "r²SCAN+rVV10": 0.89, "RPBE": 0.91, "rev-vdW-DF2": 0.96, "HSE06": 1.0}, {"member": "Cl", "r²SCAN+rVV10": 1.04, "RPBE": 1.09, "rev-vdW-DF2": 1.09, "HSE06": 1.17}, {"member": "Br", "r²SCAN+rVV10": 0.75, "RPBE": 0.77, "rev-vdW-DF2": 0.78, "HSE06": 0.87}], "agreement": {"margin": 0.03, "all methods": {"on_each_member's_sign": {"agree": 3, "disagree": 0}, "on_each_pair's_order": {"agree": 3, "disagree": 0}}, "RPBE against r²SCAN+rVV10": {"on_each_member's_sign": {"agree": 3, "disagree": 0}, "on_each_pair's_order": {"agree": 3, "disagree": 0}, "mean_difference": 0.03, "mean_absolute_difference_as_percent_of_the_mean_size": 3.4, "mean_absolute_difference_in_changes_between_members_as_percent_of_their_mean_size": 10.3}, "rev-vdW-DF2 against r²SCAN+rVV10": {"on_each_member's_sign": {"agree": 3, "disagree": 0}, "on_each_pair's_order": {"agree": 3, "disagree": 0}, "mean_difference": 0.05, "mean_absolute_difference_as_percent_of_the_mean_size": 5.6, "mean_absolute_difference_in_changes_between_members_as_percent_of_their_mean_size": 13.8}, "HSE06 against r²SCAN+rVV10": {"on_each_member's_sign": {"agree": 3, "disagree": 0}, "on_each_pair's_order": {"agree": 3, "disagree": 0}, "mean_difference": 0.12, "mean_absolute_difference_as_percent_of_the_mean_size": 13.4, "mean_absolute_difference_in_changes_between_members_as_percent_of_their_mean_size": 6.9}}}, {"quantity": "the energy to take off SiX₄(g), in eV", "methods_and_checks": ["r²SCAN+rVV10. Each value is one local removal from the lowest structure that a search found, with ligands from within 5 Å. What stays behind was only relaxed, so a value is an upper bound, and can jump by several eV between members with the atom that was within reach and how well its hole heals. All the methods share those structures, so their agreement doesn't make such a jump a trend in etching. None has been checked against a measurement. RPBE, rev-vdW-DF2 and HSE06 are single points on the r²SCAN+rVV10 structures and lattice, and of those only rev-vdW-DF2 has dispersion. The cell keeps the untreated lattice, so a modified layer can be strained. Energies have no zero-point, thermal or spin–orbit terms, and none is a barrier."], "members": [{"member": "F", "note": "Bonds cut: 1 Ge–Si and 1 Si–F. It had 3 of its 4 ligands, and took 1 from other atoms.", "r²SCAN+rVV10": 1.7, "RPBE": 1.33, "rev-vdW-DF2": 1.69, "HSE06": 1.55}, {"member": "Cl", "note": "Bonds cut: 3 Ge–Si and 3 Ge–Cl. It had 1 of its 4 ligands, and took 3 from other atoms.", "r²SCAN+rVV10": 3.44, "RPBE": 1.58, "rev-vdW-DF2": 2.67, "HSE06": 2.82}, {"member": "Br", "note": "Bonds cut: 3 Ge–Si and 3 Ge–Br. It had 1 of its 4 ligands, and took 3 from other atoms.", "r²SCAN+rVV10": 4.16, "RPBE": 1.84, "rev-vdW-DF2": 3.31, "HSE06": 3.35}], "agreement": {"margin": 0.03, "all methods": {"on_each_member's_sign": {"agree": 3, "disagree": 0}, "on_each_pair's_order": {"agree": 3, "disagree": 0}}, "RPBE against r²SCAN+rVV10": {"on_each_member's_sign": {"agree": 3, "disagree": 0}, "on_each_pair's_order": {"agree": 3, "disagree": 0}, "mean_difference": -1.52, "mean_absolute_difference_as_percent_of_the_mean_size": 48.9, "mean_absolute_difference_in_changes_between_members_as_percent_of_their_mean_size": 79.3}, "rev-vdW-DF2 against r²SCAN+rVV10": {"on_each_member's_sign": {"agree": 3, "disagree": 0}, "on_each_pair's_order": {"agree": 3, "disagree": 0}, "mean_difference": -0.543, "mean_absolute_difference_as_percent_of_the_mean_size": 17.5, "mean_absolute_difference_in_changes_between_members_as_percent_of_their_mean_size": 34.1}, "HSE06 against r²SCAN+rVV10": {"on_each_member's_sign": {"agree": 3, "disagree": 0}, "on_each_pair's_order": {"agree": 3, "disagree": 0}, "mean_difference": -0.527, "mean_absolute_difference_as_percent_of_the_mean_size": 17.0, "mean_absolute_difference_in_changes_between_members_as_percent_of_their_mean_size": 26.8}}}, {"quantity": "the energy to take off GeX₄(g), in eV", "methods_and_checks": ["r²SCAN+rVV10. Each value is one local removal from the lowest structure that a search found, with ligands from within 5 Å. What stays behind was only relaxed, so a value is an upper bound, and can jump by several eV between members with the atom that was within reach and how well its hole heals. All the methods share those structures, so their agreement doesn't make such a jump a trend in etching. None has been checked against a measurement. RPBE, rev-vdW-DF2 and HSE06 are single points on the r²SCAN+rVV10 structures and lattice, and of those only rev-vdW-DF2 has dispersion. The cell keeps the untreated lattice, so a modified layer can be strained. Energies have no zero-point, thermal or spin–orbit terms, and none is a barrier."], "members": [{"member": "F", "note": "Bonds cut: 1 Ge–Ge, 3 Ge–Si and 4 Si–F. It had none of its 4 ligands, and took 4 from other atoms.", "r²SCAN+rVV10": 6.19, "RPBE": 5.23, "rev-vdW-DF2": 5.86, "HSE06": 5.86}, {"member": "Cl", "note": "Bonds cut: 2 Ge–Ge, 1 Ge–Si and 3 Si–Cl. It had 1 of its 4 ligands, and took 3 from other atoms. With the rest in its lowest known form it would be 5.35 eV in r²SCAN+rVV10.", "r²SCAN+rVV10": 7.02, "RPBE": 5.11, "rev-vdW-DF2": 6.21, "HSE06": 6.33}, {"member": "Br", "note": "Bonds cut: 2 Ge–Ge, 1 Ge–Si and 3 Si–Br. It had 1 of its 4 ligands, and took 3 from other atoms. With the rest in its lowest known form it would be 5.58 eV in r²SCAN+rVV10.", "r²SCAN+rVV10": 6.9, "RPBE": 4.57, "rev-vdW-DF2": 6.01, "HSE06": 6.04}], "agreement": {"margin": 0.03, "all methods": {"on_each_member's_sign": {"agree": 3, "disagree": 0}, "on_each_pair's_order": {"agree": 1, "disagree": 2}}, "RPBE against r²SCAN+rVV10": {"on_each_member's_sign": {"agree": 3, "disagree": 0}, "on_each_pair's_order": {"agree": 1, "disagree": 2}, "mean_difference": -1.73, "mean_absolute_difference_as_percent_of_the_mean_size": 25.9, "mean_absolute_difference_in_changes_between_members_as_percent_of_their_mean_size": 165.1}, "rev-vdW-DF2 against r²SCAN+rVV10": {"on_each_member's_sign": {"agree": 3, "disagree": 0}, "on_each_pair's_order": {"agree": 3, "disagree": 0}, "mean_difference": -0.677, "mean_absolute_difference_as_percent_of_the_mean_size": 10.1, "mean_absolute_difference_in_changes_between_members_as_percent_of_their_mean_size": 67.5}, "HSE06 against r²SCAN+rVV10": {"on_each_member's_sign": {"agree": 3, "disagree": 0}, "on_each_pair's_order": {"agree": 3, "disagree": 0}, "mean_difference": -0.627, "mean_absolute_difference_as_percent_of_the_mean_size": 9.3, "mean_absolute_difference_in_changes_between_members_as_percent_of_their_mean_size": 63.9}}}, {"quantity": "the energy to take off SiX(g), in eV", "methods_and_checks": ["r²SCAN+rVV10. Each value is one local removal from the lowest structure that a search found, with ligands from within 5 Å. What stays behind was only relaxed, so a value is an upper bound, and can jump by several eV between members with the atom that was within reach and how well its hole heals. All the methods share those structures, so their agreement doesn't make such a jump a trend in etching. None has been checked against a measurement. RPBE, rev-vdW-DF2 and HSE06 are single points on the r²SCAN+rVV10 structures and lattice, and of those only rev-vdW-DF2 has dispersion. The cell keeps the untreated lattice, so a modified layer can be strained. Energies have no zero-point, thermal or spin–orbit terms, and none is a barrier."], "members": [{"member": "Cl", "note": "Bonds cut: 3 Ge–Si. It had 1 of its 1 ligand already. With the rest in its lowest known form it would be 4.73 eV in r²SCAN+rVV10.", "r²SCAN+rVV10": 5.52, "RPBE": 4.17, "rev-vdW-DF2": 4.82, "HSE06": 5.25}, {"member": "Br", "note": "Bonds cut: 3 Ge–Si. It had 1 of its 1 ligand already. With the rest in its lowest known form it would be 5.05 eV in r²SCAN+rVV10.", "r²SCAN+rVV10": 5.53, "RPBE": 4.0, "rev-vdW-DF2": 4.81, "HSE06": 5.19}], "agreement": {"margin": 0.03, "all methods": {"on_each_member's_sign": {"agree": 2, "disagree": 0}, "on_each_pair's_order": {"agree": 0, "disagree": 0, "too_close_to_tell": 1}}, "RPBE against r²SCAN+rVV10": {"on_each_member's_sign": {"agree": 2, "disagree": 0}, "on_each_pair's_order": {"agree": 0, "disagree": 0, "too_close_to_tell": 1}, "mean_difference": -1.44, "mean_absolute_difference_as_percent_of_the_mean_size": 26.1, "mean_absolute_difference_in_changes_between_members_as_percent_of_their_mean_size": null}, "rev-vdW-DF2 against r²SCAN+rVV10": {"on_each_member's_sign": {"agree": 2, "disagree": 0}, "on_each_pair's_order": {"agree": 0, "disagree": 0, "too_close_to_tell": 1}, "mean_difference": -0.71, "mean_absolute_difference_as_percent_of_the_mean_size": 12.9, "mean_absolute_difference_in_changes_between_members_as_percent_of_their_mean_size": null}, "HSE06 against r²SCAN+rVV10": {"on_each_member's_sign": {"agree": 2, "disagree": 0}, "on_each_pair's_order": {"agree": 0, "disagree": 0, "too_close_to_tell": 1}, "mean_difference": -0.305, "mean_absolute_difference_as_percent_of_the_mean_size": 5.5, "mean_absolute_difference_in_changes_between_members_as_percent_of_their_mean_size": null}}}, {"quantity": "the energy to take off GeX(g), in eV", "methods_and_checks": ["r²SCAN+rVV10. Each value is one local removal from the lowest structure that a search found, with ligands from within 5 Å. What stays behind was only relaxed, so a value is an upper bound, and can jump by several eV between members with the atom that was within reach and how well its hole heals. All the methods share those structures, so their agreement doesn't make such a jump a trend in etching. None has been checked against a measurement. RPBE, rev-vdW-DF2 and HSE06 are single points on the r²SCAN+rVV10 structures and lattice, and of those only rev-vdW-DF2 has dispersion. The cell keeps the untreated lattice, so a modified layer can be strained. Energies have no zero-point, thermal or spin–orbit terms, and none is a barrier."], "members": [{"member": "Cl", "note": "Bonds cut: 2 Ge–Ge and 1 Ge–Si. It had 1 of its 1 ligand already. With the rest in its lowest known form it would be 4.63 eV in r²SCAN+rVV10.", "r²SCAN+rVV10": 5.09, "RPBE": 3.72, "rev-vdW-DF2": 4.44, "HSE06": 4.82}, {"member": "Br", "note": "Bonds cut: 3 Ge–Si. It had 1 of its 1 ligand already.", "r²SCAN+rVV10": 4.72, "RPBE": 3.13, "rev-vdW-DF2": 4.01, "HSE06": 4.38}], "agreement": {"margin": 0.03, "all methods": {"on_each_member's_sign": {"agree": 2, "disagree": 0}, "on_each_pair's_order": {"agree": 1, "disagree": 0}}, "RPBE against r²SCAN+rVV10": {"on_each_member's_sign": {"agree": 2, "disagree": 0}, "on_each_pair's_order": {"agree": 1, "disagree": 0}, "mean_difference": -1.48, "mean_absolute_difference_as_percent_of_the_mean_size": 30.2, "mean_absolute_difference_in_changes_between_members_as_percent_of_their_mean_size": 59.5}, "rev-vdW-DF2 against r²SCAN+rVV10": {"on_each_member's_sign": {"agree": 2, "disagree": 0}, "on_each_pair's_order": {"agree": 1, "disagree": 0}, "mean_difference": -0.68, "mean_absolute_difference_as_percent_of_the_mean_size": 13.9, "mean_absolute_difference_in_changes_between_members_as_percent_of_their_mean_size": 16.2}, "HSE06 against r²SCAN+rVV10": {"on_each_member's_sign": {"agree": 2, "disagree": 0}, "on_each_pair's_order": {"agree": 1, "disagree": 0}, "mean_difference": -0.305, "mean_absolute_difference_as_percent_of_the_mean_size": 6.2, "mean_absolute_difference_in_changes_between_members_as_percent_of_their_mean_size": 18.9}}}]}